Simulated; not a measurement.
{"formula": "La2Mg4RhPt", "space_group": "Amm2", "property": "orbital make-up of the electronic states", "method": {"name": "r²SCAN, with Löwdin's projections of the states", "program": "our DFT code", "known_error": "In our tests on 61 crystals, our DFT code and VASP agreed within 0.05 eV on a centre and 1 point on a share nine times in ten, but another choice of orbitals often changes a share by 10 to 60% of itself, and typically moves a centre by 0.1 eV, or by 0.3 for an early metal's d and 0.7 for a metal's p."}, "notes": ["Our DFT code projects the states on free atoms' orbitals, made orthogonal by Löwdin's method, and our own script averages over energy, so counts and shares are approximate.", "A shell's centre is the mean energy of the middle 80% of its filled states, over all its element's atoms, and its marks are the means around their 10% and 90% points. Its count includes its share of the bonds, so a formally empty shell has one too.", "Energies are from the Fermi level, and states are counted down to −12 eV, or −17 for La 5d. A shell may have gaps between its marks, so its centre is a mean and needn't be a level. Weight in a distant band can pull a mark far out, and the centre too.", "Densities of states are of both spins, and are converged to about 5%, except beside narrow peaks and in dips. Those at the Fermi level are averaged over about 0.1 eV, so beside a steep edge they take in its tail.", "The d shell of La is wide enough to take in part of the neighbours' states, so its weight in the filled states and at the Fermi level can be too high.", "The f shell of La is empty in the free atom, so its count is mixed in from other states, and its weight in the filled states and at the Fermi level depends much on the projection.", "These states are calculated without spin–orbit coupling, which would split Pt 5d."], "caution": "Some of these results are doubtful; see the notes after them.", "values": {"filled_shells": {"La 5d": {"electrons_per_atom": 2.6, "centre_eV": -1.96, "lower_mark_eV": -4.1, "upper_mark_eV": -0.2}, "La 4f": {"electrons_per_atom": 0.2, "centre_eV": -1.57, "lower_mark_eV": -3.5, "upper_mark_eV": -0.2}, "Rh 4d": {"electrons_per_atom": 8.7, "centre_eV": -2.2, "lower_mark_eV": -3.0, "upper_mark_eV": -1.2}, "Pt 5d": {"electrons_per_atom": 9.2, "centre_eV": -3.47, "lower_mark_eV": -4.1, "upper_mark_eV": -2.5}}, "states_at_the_fermi_level_per_eV_per_atom": 0.58, "mean_states_per_eV_per_atom_in_ranges_from_the_fermi_level": {"−1.5 to 0 eV": 0.55, "−0.3 to 0 eV": 0.65, "0 to 0.3 eV": 0.53, "0 to 1.5 eV": 0.58}, "shares_at_the_fermi_level_percent": {"La 5d": 44, "Rh 4d": 7, "La 4f": 5, "Pt 5d": 3, "the rest": 41}, "states_at_the_fermi_level_per_eV_per_atom_of_its_element": {"La 5d": 1.02, "La 4f": 0.11, "Rh 4d": 0.34, "Pt 5d": 0.14}}, "structure": {"cell": {"a": 8.298, "b": 4.321, "c": 10.366}, "sites": [["La", "2a", 0, 0, 0], ["La", "2b", 0.5, 0, 0.1158], ["Mg", "4c", 0.1934, 0, 0.7127], ["Mg", "4c", 0.3025, 0, 0.3971], ["Rh", "2a", 0, 0, 0.2658], ["Pt", "2b", 0.5, 0, 0.8305]], "relaxed_in": "r²SCAN", "starting_structure": "a calculated one from the Open Quantum Materials Database"}, "ground_state": {"method": "r²SCAN", "program": "our DFT code", "energy_above_hull_meV_per_atom": 0, "magnetic_order": "none"}, "notes_on_the_results": {"notes": ["Within 1.5 eV of the Fermi level the density of states, per eV and atom and averaged over about 0.1 eV, is highest (0.81) at +1.15 eV. It stays above half of that from −1.13 to +1.38 eV. Within 1.5 eV of the Fermi level it is lowest (0.37) at −1.20 eV.", "The rest of the states lies in shells that aren't named, such as most elements' outer s, or in no orbital, as between the atoms. At the Fermi level it is so large that the named shells are a poor description. Most metals' empty p shells aren't projected on, so their neighbours' counts and shares take in part of that weight."]}, "run_times": {"this_property": ["Our DFT code, r²SCAN single point with density of states (8 atoms, 405 k-points, 2,312-point k-mesh for the density of states): 44 s on 16 vCPUs (AMD EPYC)."]}}